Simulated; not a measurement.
{"fragment": "Pt(CH2CHCH2)2", "formula": "PtC6H10", "covered_by": "H*, 4 in the cell, or 2.5 a nm²", "face": "PtSi(011)", "about": "Part of a network of reactions for the thermal atomic layer deposition of PtSi on itself. The slab was cut from the crystal at rev-vdW-DF2's lattice (a = 5.657, b = 3.626, c = 5.967 Å), and is 8.2 Å thick, with its lowest 50% of atoms held and Si outermost. In rev-vdW-DF2 it had the lowest surface energy of 37 endings of 9 low-index faces that aren't polar, each in its smallest cell, at chemical potentials midway between those of the film's equilibria with its two neighbouring solids. In rev-vdW-DF2's tests of this slab with Cl, CO and an adatom, a finer k-mesh than the energies' moved an energy of adsorption by up to 0.02 eV (1.4%), and more held layers by 0.11 eV (9.7%), where the percentages are of those energies' mean size.", "method": "Plane-wave PAW DFT in our DFT code. rev-vdW-DF2 made the structures and vibrations, from starts that learned potentials proposed, and r²SCAN+rVV10, optB88-vdW and RPBE are single points on those structures. optB88-vdW is close kin to rev-vdW-DF2, so their agreement shows little. RPBE has no dispersion, so it binds large fragments too weakly, to the slab and to each other. A star marks what is adsorbed. Energies are electronic, with no zero-point energy unless they say so. PET-MAD ran with D3 dispersion. The slab is Pt48Si48, with its lowest 48 atoms held, in a cell of 1.58 nm² by 25 Å, with a dipole correction. Its k-mesh is 2×2 shifted for structures and 2×2 shifted for energies, which are extrapolated from a Gaussian smearing of 0.2 eV. Each energy had a search for lower electronic states. rev-vdW-DF2's also tested for a magnet, and the other methods have spin only where it found one. In a bond or a structure the slab's atoms are marked (s) and the layer's (l), and z is from the slab's highest atom under the layer alone. Atoms count as bonded within 1.22 times the sum of their covalent radii plus 0.1 Å, and hollows of different stacking aren't told apart. Wavenumbers are with the slab held still, so by the reduced mass the stretch of a bond to one of its atoms is too low, by up to about half where that atom is much the lighter. The layer is held still too, so the stretch of a heavy atom's bond to one of its light atoms can be several times too low. The layer's copies are spectators, and whatever the equation names is added to them. Every structure has that same count, which stay whole on the slab but are arranged anew, and its energy is taken against the layer alone, as its own search arranged it, which needn't be the lowest way. What is added can squeeze the spectators into the rest of a small cell, which can cost more than on a wide face at this coverage. Only a metal atom that is added, bare or in a complex, may bond to spectators, and not if one of its ligands is their like. Any other bond to one counts as another species, and so as another step. Whether such a layer would form, or last at a process's temperature, isn't tested here.", "the_layer_alone_in_rev-vdW-DF2": {"copies_by_their_bonds": {"H to 1 Si": 4}}, "known_errors": ["Against 9 binding energies of H, O and small molecules on Ru, Rh and Ir, derived from measurements, the mean absolute error was 0.33 eV (29% of the mean size) in rev-vdW-DF2, 0.49 (43%) in r²SCAN+rVV10, 0.33 (29%) in optB88-vdW and 0.29 (25%) in RPBE. In rev-vdW-DF2, all of them were too strong. RPBE's error is mostly that of NH₃ and two alkanes, which it binds too weakly or not at all. In rev-vdW-DF2, 7 differences between them of over 0.2 eV (0.61 on average) were 25% off, and 100% had the right sign. So rev-vdW-DF2 missed our pass mark (0.2 eV and 25%, with differences under 50% off and 85% right in sign). Trends between faces are barely tested. No measured case had a halogen, a precursor or a large ligand, or was on Mo or a compound.", "In all 26 whole reactions that were checked against tabulated enthalpies (of metal halides, carbonyls and RuO₄), all four methods put the way from the gaseous precursor to the film too far uphill, by a mean 1.6 to 1.9 eV a molecule (47% to 57% of the mean size). Their spread doesn't show this error, and how it's shared among the steps is unknown.", "That check is of clean faces. Among spectators only two values were checked, water's binding among O on Ru and CO's barrier to burning among O on Rh (with 0.44 of a layer, against the measured 0.5), and the mean absolute error was 0.18 eV (20% of the mean size) in rev-vdW-DF2, 0.33 (37%) in r²SCAN+rVV10, 0.18 (21%) in optB88-vdW and 0.27 (30%) in RPBE. These are too few for a pass.", "A lower arrangement may exist. A fragment that is no step's reactant has seldom had such a start.", "Of 161 random states and tops on covered faces, a search twice as long from another seed found one lower by over 0.1 eV for 29 (18%), by 1.12 eV at most, and only a higher one for 25. It found one for 1 of the 2 that had none.", "In 14 random cases with no spin in the narrower cells, VASP's r²SCAN+rVV10 gave the saddles' heights over their two ends within 0.008 eV of this program's on average (1.0% of their mean size), and 0.04 eV at worst."], "search": "The learned potential PET-MAD relaxed 56 starts, and then 32 changes to the lowest. The starts brought the free molecule down onto the layer or into a hole in it, or took its poses from the clean face, so a lower form may lie behind a barrier. Another learned potential relaxed the lowest again. DFT relaxed 5 of the proposed structures.", "reaction": "Pt(CH2CHCH2)2(g) → Pt(CH2CHCH2)2*", "its_energy_eV": {"covered": {"rev-vdW-DF2": -3.77, "r²SCAN+rVV10": -4.33, "optB88-vdW": -3.8, "RPBE": -2.3, "range": "2.03 eV, 57% of their mean size (0.56 eV without RPBE)", "signs": "agree"}, "clean": {"rev-vdW-DF2": -3.88, "r²SCAN+rVV10": -4.45, "optB88-vdW": -3.94, "RPBE": -2.41}}, "rise_from_the_clean_face_eV": {"rev-vdW-DF2": 0.11, "r²SCAN+rVV10": 0.13, "optB88-vdW": 0.14, "RPBE": 0.11, "range": "0.03 eV, 24% of their mean size (0.03 eV without RPBE)", "signs": "agree"}, "entrance": "PET-MAD pressed the molecule through the layer onto the slab and lifted it off in several ways, and DFT relaxed only the highest point of the lowest one or two, with the height of its centre held and springs that keep its bonds from stretching far, which can raise it. A point whose layer then moved by over 0.8 Å is passed over, so the easiest way in may be lower. It lay 4.0 Å from the slab, and at -0.19 eV against the free molecule in rev-vdW-DF2. So no clear barrier over the gas was seen, but the potential may hide one further in.", "in_rev-vdW-DF2": {"bonded": "Pt to 2 Pt and 1 Si; C to 1 Si (×2)", "bonded_on_the_clean_face": "Pt to 2 Pt and 1 Si; C to 1 Si (×2)", "bonds_to_the_slab_Å": {"Pt1–Si(s)": [2.37], "Pt1–Pt(s)": [2.93, 2.98], "C7–Si(s)": [1.91], "C10–Si(s)": [1.92]}, "own_bonds_Å": {"Pt1–C2": 2.17, "Pt1–C5": 2.27, "C2–C5": 1.41, "C5–C7": 1.5, "Pt1–C13": 2.35, "C10–C13": 1.51, "Pt1–C15": 2.23, "C13–C15": 1.39}, "bader_charge_e": -1.37, "bader_charges_e": {"Pt1": -0.2, "C2": -0.07, "C5": -0.05, "C7": -0.62, "C10": -0.63, "C13": -0.06, "C15": -0.08}, "work_function_eV": {"the_layer_alone": 4.96, "with_it": 4.17}, "to_the_nearest_spectators_Å": ["H12–H(l) 3.07", "H8–H(l) 3.17", "H11–H(l) 3.36"], "structure_Å": "Pt1 0.00 0.00 1.60; C2 -1.06 -0.58 3.40; H3 -0.53 -1.40 3.89; H4 -1.22 0.30 4.01; C5 -1.95 -0.88 2.35; H6 -2.77 -0.18 2.16; C7 -2.19 -2.27 1.83; H8 -3.10 -2.69 2.31; H9 -1.34 -2.94 2.06; C10 2.95 -1.43 1.77; H11 2.35 -2.23 2.21; H12 3.93 -1.43 2.30; C13 2.33 -0.07 1.96; H14 2.75 0.73 1.35; C15 1.62 0.30 3.10; H16 1.53 1.36 3.35; H17 1.50 -0.40 3.92; Pt(s) -0.59 -1.12 -1.10; Pt(s) 0.94 1.30 -0.85; Si(s) -1.40 1.02 -0.01; Si(s) -2.53 -2.30 -0.05; Si(s) 3.41 -1.87 -0.04; H(l) 6.17 0.48 1.44; H(l) -5.35 -4.74 1.43; H(l) 2.50 -5.50 1.45"}, "run_times": ["a search for a fragment's layers with the learned potential PET-MAD (133 atoms): 5,691 s on 16 vCPUs (AMD EPYC).", "anneals by molecular dynamics, and relaxations with a learned potential, and not DFT (100 atoms): 104 s on one shared H100.", "relaxations with a learned potential, and not DFT, 2 runs (100 to 117 atoms): 1 s each on one shared H100.", "rev-vdW-DF2 relaxation of a slab in our DFT code, 9 runs (100 to 117 atoms): 81 to 621 s each on 16 vCPUs (AMD EPYC, Intel Xeon).", "rev-vdW-DF2 single point on a slab in our DFT code, with a search for lower electronic states, 8 runs (100 to 117 atoms): 39 to 709 s each on 16 vCPUs (AMD EPYC, Intel Xeon).", "a search for a fragment's poses with the learned potential PET-MAD (113 atoms): 1,345 s on 16 vCPUs (AMD EPYC).", "a search for a fragment's poses among spectators with the learned potential PET-MAD (117 atoms): 805 s on 16 vCPUs (AMD EPYC).", "r²SCAN+rVV10 single point on a slab in our DFT code, with a search for lower electronic states, 4 runs (100 to 117 atoms): 139 to 601 s each on 16 vCPUs (AMD EPYC, Intel Xeon).", "optB88-vdW single point on a slab in our DFT code, with a search for lower electronic states, 4 runs (100 to 117 atoms): 55 to 88 s each on 16 vCPUs (AMD EPYC, Intel Xeon).", "RPBE single point on a slab in our DFT code, with a search for lower electronic states, 4 runs (100 to 117 atoms): 32 to 81 s each on 16 vCPUs (AMD EPYC, Intel Xeon).", "rev-vdW-DF2 force constants of an adsorbate by finite differences in our DFT code, 3 runs (117 atoms): 773 to 1,213 s each on 16 vCPUs (AMD EPYC, Intel Xeon).", "rev-vdW-DF2 relaxation with a molecule's height held in our DFT code, with the learned potential PET-MAD choosing the steps, 2 runs (117 atoms): 192 to 329 s each on 16 vCPUs (AMD EPYC)."]}